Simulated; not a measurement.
{"formula": "SrLaAgAu", "space_group": "Amm2", "property": "electric field gradients and quadrupole couplings", "method": {"name": "r²SCAN", "program": "dft", "known_error": "These runs use's own PAW data, which differ from the ground state's."}, "notes": ["The gradients are for atoms at rest. Vzz is the tensor's principal value of largest size. A coupling is the size of eQVzz/h, for the isotope's tabulated quadrupole moment Q (Stone, IAEA, INDC(NDS)-0833, 2021).", "Spin–orbit coupling is left out, which can move the gradients at and beside Au. In our tests it moved some heavy elements' by next to nothing, and Bi's in Bi₂Se₃ by over half."], "caution": "Some of these results are doubtful; see the notes after them.", "structure": {"cell": {"a": 4.824, "b": 4.131, "c": 11.652}, "sites": [["Sr", "2a", 0, 0, 0], ["La", "2b", 0.5, 0, 0.2731], ["Ag", "2b", 0.5, 0, 0.5629], ["Au", "2a", 0, 0, 0.7221]], "relaxed_in": "r²SCAN", "starting_structure": "a calculated one from the Alexandria database"}, "values": {"sites": {"Sr": {"Vzz_1e21_V_per_m2": 2.39, "asymmetry": 0.64, "isotope": "87Sr", "quadrupole_coupling_size_MHz": 17.6, "highest_NQR_line_MHz": 2.83}, "La": {"Vzz_1e21_V_per_m2": 5.24, "asymmetry": 0.43, "isotope": "139La", "quadrupole_coupling_size_MHz": 26.1, "highest_NQR_line_MHz": 5.49}, "Ag": {"Vzz_1e21_V_per_m2": 5.02, "asymmetry": 0.29}, "Au": {"Vzz_1e21_V_per_m2": 16.8, "asymmetry": 0.93, "Vzz_axis": "along b", "isotope": "197Au", "quadrupole_coupling_size_MHz": 222, "highest_NQR_line_MHz": 126}}}, "ground_state": {"method": "r²SCAN", "program": "dft", "energy_above_hull_meV_per_atom": 47, "magnetic_order": "none"}, "notes_on_the_results": {"notes": ["By Löwdin's projections in the DFT code, Au's d orbitals hold 9.63 electrons, and dxy + dx²−y² − (dxz + dyz)/2 − dz² is 0.00, with z along the axis of Vzz. These counts move charge from anions to cations, so they compare only between sites with like neighbours, and to about 0.03 electron. A positive imbalance makes Vzz more positive, but uneven p orbitals, which aren't counted, often outweigh it.", "The gradient at Au is less sure than the known error says. Those of linear gold(I) were 11 to 38% too small, and those of square-planar gold(III) up to 1.9 mm/s off, most of all where the measured one is near zero.", "At Sr, La and Ag, a coarser mesh of k-points may change the gradient by up to a quarter, or by 0.04 × 10²¹ V/m² where it is small.", "Where the asymmetry is near 1, Vzz's sign and axis say little."]}, "run_times": {"this_property": ["r²SCAN single point with electric field gradients (4 atoms, 8,712 k-points): 1.7 min on 16 vCPUs (Intel Xeon).", "r²SCAN single point with electric field gradients on a coarser k-mesh as a check (4 atoms, 3,600 k-points): 73 s on 4 vCPUs (Intel Xeon).", "r²SCAN single point (4 atoms, 1,920 k-points): 53 s on 4 vCPUs (AMD EPYC).", "Together these used 36 vCPU-minutes."]}}